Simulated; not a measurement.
{"material": "Ruddlesden–Popper Sr₂TiO₄, stress-free", "wanted": "its permittivity, soft modes and gap, as a capacitor's dielectric", "series": ["Ruddlesden–Popper A₂TiO₄, stress-free: A changes", "Ruddlesden–Popper Sr₂MO₄, stress-free: M changes", "Ruddlesden–Popper Srₙ₊₁TiₙO₃ₙ₊₁, stress-free: n changes"], "method": "Plane-wave PAW DFT in VASP 6.6.1 (a patched build, r10), at 0 K and without spin, in a neutral periodic cell, Sr₈Ti₄O₁₆. It has a cutoff of 600 eV, mostly the GW potentials, a correction for Pulay stress, and 8 k-points, moved a quarter of a step off Γ. The learned potential PET-MAD searched for distortions from 34 shaken starts, and PBEsol relaxed its lowest minimum. Each functional relaxed the atoms and the lattice itself, and went on downhill wherever a vibration at Γ was unstable, alone or with a strain, whose stiffness was taken from the learned potential. So only distortions with this cell's period were tried. Force constants are by central differences: along all 81 directions in PBEsol, and along the soft and polar ones (18 in r²SCAN+rVV10 and 18 in the LDA) in the others, with PBEsol's between the rest. Optical permittivities and Born charges are by perturbation theory, which VASP doesn't have for meta-GGAs. So each permittivity that is labelled r²SCAN+rVV10 has that functional's structure and forces, but PBEsol's optical part and Born charges on that structure. For fields of 1 MV/cm, the atoms are relaxed at fixed strain under the field's forces on their zero-field Born charges, with the symmetry that the field leaves. Gaps are on a finer mesh through Γ. A hybrid's is for the r²SCAN+rVV10 structure, as PBEsol's gap there plus the hybrid's change from it on a coarse mesh. The dielectric-dependent hybrid is PBE0 with its share of exact exchange set to 1 over PBEsol's mean optical permittivity there. G₀W₀'s gap is likewise PBEsol's plus its change, from PBEsol's orbitals in the primitive cell, with full-frequency screening and the basis extrapolated from cutoffs of 250 and 400 eV.", "definitions": "Permittivities are relative and at fixed strain, for one domain with classical ions at 0 K, and have no part from moving walls, hopping defects or carriers. a, b and c are the conventional axes of the ideal Ruddlesden–Popper structure, as this cell deforms them. Where it shears them, values along a, b and c are along the three perpendicular directions that lie nearest to them. A mean is a third of the trace. A numerical range is for every force constant being 0.1 eV/Å² stiffer or softer, and a permittivity is given as over a value where a direction that carries a dipole is too flat to resolve. The permittivity between two fields is the change in electric displacement over the change in field, each applied to the relaxed cell. An axis's soft mode is the lowest transverse vibration that gives at least a tenth of the ions' permittivity along it, or else the one that gives most. Where several give about a tenth, a slight change in the forces can change which that is. A negative frequency is an imaginary one. A polar distortion is one that allows a polarisation which the ions on their ideal sites wouldn't, and may be only a dopant's off-centring. Shifts are from the nearest ideal sites, less the anions' mean shift. Their polarisation has no part from the electrons, and includes that of the atoms that move around a dopant or vacancy, which isn't ferroelectricity. Space groups hold within 0.012 Å, and coordinations are Hoppe's effective ones. A cell's framework is the bonds of the cations on Ti's sites, up to 1.3 times each one's mean length. The cell counts as its phase while it keeps most of the ideal framework's bonds, gains few others, and keeps roughly its shape, so it may be tilted, distorted, or rebuilt around a dopant.", "known_errors": ["Against measurements, where the first method is judged by marks that were set beforehand. In these checks alone, a cell with any polar distortion counts as having a 1/ε of 0, since none of the measured crystals is ferroelectric.", "1/ε of titanates and KTaO₃ at room temperature, in r²SCAN+rVV10, PBEsol and the LDA: 5 values are off by a mean 46%, 61% and 32%, or with signs −43%, −61% and −12% (mark 20%). That misses. Scored again afterwards, with each polar cell's own permittivity: 5 values are off by a mean 36%, 42% and 32%, or with signs −33%, −41% and −12%.", "1/ε of rutile, titanates and BaZrO₃ under 50 K, in r²SCAN+rVV10, PBEsol and the LDA: 6 values are off by a mean 32%, 49% and 31%, or with signs −27%, −49% and −2.7% (mark 20%). That misses.", "1/ε between undoped oxides or their axes, in r²SCAN+rVV10, PBEsol and the LDA: 20 changes are off by 23%, 24% and 26% of their mean size (mark 50%); the sign is right in 20, 20 and 20 of 20 (mark 80%). That passes. Scored again afterwards, with each polar cell's own permittivity: 20 changes are off by 24%, 26% and 26% of their mean size; the sign is right in 20, 19 and 20 of 20.", "Whether a crystal, alloy or strained film is ferroelectric when cold, in r²SCAN+rVV10, PBEsol and the LDA: it's right in 17, 15 and 17 of 19 (mark 80%). That passes.", "SrTiO₃'s permittivity between ±1 MV/cm at room temperature, from a fit that is probably extrapolated, and which of two directions in rutile a field lowers more, in r²SCAN+rVV10, PBEsol and the LDA: 1 value is off by 39%, 54% and 17%, or with signs 39%, 54% and 17% (mark 30%); the sign is right in 1, 1 and 1 of 1 (mark 100%). That misses.", "Undoped oxides' soft modes at room temperature, in r²SCAN+rVV10, PBEsol and the LDA: 11 values are off by a mean 17%, 27% and 15%, or with signs −14%, −27% and −9% (mark 15%). That misses.", "Undoped oxides' lattice constants at room temperature, in r²SCAN+rVV10, PBEsol and the LDA: 12 values are off by a mean 0.2%, 0.3% and 1.2%, or with signs −0.2%, −0.3% and −1.2% (mark 0.5%). That passes.", "Undoped oxides' optical permittivity, which for the first method is PBEsol's on its structure, in r²SCAN+rVV10, PBEsol and the LDA: 7 values are off by a mean 15%, 16% and 15%, or with signs 15%, 16% and 15% (mark 10%). That misses.", "Undoped oxides' gaps, mostly optical ones, in HSE06, the dielectric-dependent hybrid, r²SCAN+rVV10, PBEsol and the LDA: 18 values are off by a mean 8%, 6%, 29%, 42% and 40%, or with signs −2.6%, 3.0%, −29%, −42% and −40% (mark 10%); 11 changes are off by 38%, 20%, 38%, 48% and 43% of their mean size (mark 50%); the sign is right in 10, 11, 10, 9 and 10 of 11 (mark 80%). That passes.", "A ferroelectric cell's permittivity is that of one frozen domain. So a dopant or strain that makes it more polar can lower it here, and yet raise it at room temperature, by bringing the Curie point nearer. No such permittivity has a check against measurements.", "A finer k-mesh moved a soft mode's force constant by up to 0.1 eV/Å² in rutile, anatase and SrTiO₃, which is about 3% of a permittivity of 100, and 30% of one of 1,000. Equivalent axes can differ by as much. Four cases were repeated whole on finer meshes, which moved their gaps by under 1%.", "In the first 63 repeats in Quantum ESPRESSO, with other potentials, PBEsol's 1/ε differed by a median 3%. Soft crystals differed more: KTaO₃'s permittivity was about 330 here and 2,500 there, and BaO's 109 and 75.", "The learned potential slightly favours polar forms. Of the first 135 cells that were searched again from another seed, two ended lower, by 1 and 4 meV per formula unit. "], "static_permittivity_along_a_b_c": {"r²SCAN+rVV10": [70.4, 70.4, 18.9], "PBEsol": [87.5, 87.5, 19.8], "LDA": [67.7, 67.7, 18.5]}, "mean_static_permittivity": {"r²SCAN+rVV10": 53.2, "PBEsol": 65.0, "LDA": 51.3}, "optical_permittivity_along_a_b_c": {"PBEsol on the r²SCAN+rVV10 structure": [5.14, 5.14, 4.82], "PBEsol": [5.13, 5.13, 4.83], "LDA": [5.15, 5.15, 4.85]}, "along b (the most polarisable axis in PBEsol)": {"static_permittivity's_numerical_range": {"r²SCAN+rVV10": [67.8, 73.1], "PBEsol": [83.2, 92.4], "LDA": [65.1, 70.5]}, "permittivity_between_fields_of_±1_MV_per_cm": {"r²SCAN+rVV10": 67.4, "PBEsol": 82.1, "LDA": 65.8}, "polarisation_gained_in_each_field_uC_per_cm2": {"r²SCAN+rVV10": [5.88, 5.88], "PBEsol": [7.18, 7.18], "LDA": [5.74, 5.74]}, "energy_stored_in_each_field_J_per_cm3": {"r²SCAN+rVV10": [2.85, 2.85], "PBEsol": [3.47, 3.47], "LDA": [2.82, 2.82]}}, "soft_mode_along_a_b_c_per_cm": {"r²SCAN+rVV10": [145, 145, 221], "PBEsol": [125, 125, 212], "LDA": [138, 138, 224]}, "its_share_of_the_ions'_permittivity": {"r²SCAN+rVV10": [0.76, 0.76, 0.3], "PBEsol": [0.8, 0.8, 0.32], "LDA": [0.72, 0.72, 0.31]}, "the_cell's_lowest_and_highest_optical_vibration_per_cm": {"PBEsol": [69, 814]}, "gap_eV": {"r²SCAN+rVV10": 2.43, "PBEsol": 2.0, "LDA": 1.99, "HSE06": 3.55, "dielectric-dependent hybrid": 3.82, "G₀W₀": 4.24}, "dielectric-dependent_hybrid's_share_of_exact_exchange": 0.199, "space_group": {"r²SCAN+rVV10": "I4/mmm", "PBEsol": "I4/mmm", "LDA": "I4/mmm"}, "a_b_c_A": {"r²SCAN+rVV10": [3.876, 3.876, 12.556], "PBEsol": [3.872, 3.872, 12.498], "LDA": [3.834, 3.834, 12.378]}, "angles_deg": {"r²SCAN+rVV10": [90.0, 90.0, 90.0], "PBEsol": [90.0, 90.0, 90.0], "LDA": [90.0, 90.0, 90.0]}, "volume_per_formula_unit_A3": {"r²SCAN+rVV10": 94.31, "PBEsol": 93.69, "LDA": 90.99}, "mean_polar_shift_of_Ti_along_a_b_c_A": {"r²SCAN+rVV10": [0.0, 0.0, 0.0], "PBEsol": [0.0, 0.0, 0.0], "LDA": [0.0, 0.0, 0.0]}, "mean_angle_at_the_anions_that_join_octahedra_deg": {"r²SCAN+rVV10": 180.0, "PBEsol": 180.0, "LDA": 180.0}, "what_explains_them_in_r²SCAN+rVV10": {"by_element": {"Sr": {"mean_bond_A": 2.661, "shortest_bond_A": 2.466, "coordination": 8.7, "largest_shift_A": 0.04, "mean_PBEsol_born_charge_along_a_b_c_e": [2.38, 2.38, 2.71]}, "Ti": {"mean_bond_A": 1.952, "shortest_bond_A": 1.938, "coordination": 6.0, "largest_shift_A": 0.0, "mean_PBEsol_born_charge_along_a_b_c_e": [7.02, 7.02, 5.15]}, "O": {"largest_shift_A": 0.04, "mean_PBEsol_born_charge_along_a_b_c_e": [-2.95, -2.95, -2.64]}}, "framework's_bonds": {"ideal": 24, "lost": 0, "new": 0}, "valence_edge": {"over_the_mean_potential_at_the_oxygen_cores_eV": 121.83, "elements'_shares": {"O": 0.97}}, "conduction_edge": {"over_the_mean_potential_at_the_oxygen_cores_eV": 124.27, "elements'_shares": {"Ti": 0.95}}}, "second_code": {"method": "PBEsol in Quantum ESPRESSO 7.5, with PseudoDojo's norm-conserving potentials at 100 Ry, on VASP's PBEsol structure and k-points. It has its own optical permittivity, Born charges and forces, with the ions free only along VASP's responses to fields. A negative inverse means that this structure is unstable there.", "1000_over_each_principal_static_permittivity": {"VASP": [11.4, 11.4, 50.4], "Quantum ESPRESSO": [11.7, 11.7, 50.1]}, "mean_optical_permittivity": {"VASP": 5.03, "Quantum ESPRESSO": 4.99}, "its_pressure_less_VASP's_GPa": -0.4}, "wholly_in_r²SCAN+rVV10": {"method": "The same structure and force constants, with r²SCAN+rVV10's own optical permittivity and Born charges, from finite fields on a k-mesh of their own. In tests in PBEsol, such meshes made the optical permittivity 2 to 3% too low.", "static_permittivity_along_a_b_c": [67.1, 67.1, 18.2], "optical_permittivity_along_a_b_c": [4.62, 4.62, 4.43]}, "r²SCAN+rVV10_structure": {"cell_A": [[3.876, 3.876, 0.0], [3.876, -3.876, 0.0], [0.0, 0.0, -12.556]], "fractional_positions": {"Sr": "0.0000 0.5000 0.1454; 0.0000 0.5000 0.8546; 0.5000 0.0000 0.1454; 0.5000 0.0000 0.8546; 0.0000 0.0000 0.6454; 0.0000 0.0000 0.3546; 0.5000 0.5000 0.6454; 0.5000 0.5000 0.3546", "Ti": "0.0000 0.5000 0.5000; 0.5000 0.0000 0.5000; 0.0000 0.0000 0.0000; 0.5000 0.5000 0.0000", "O": "0.0000 0.5000 0.6581; 0.0000 0.5000 0.3419; 0.2500 0.2500 0.5000; 0.0000 0.0000 0.1581; 0.0000 0.0000 0.8419; 0.5000 0.0000 0.6581; 0.5000 0.0000 0.3419; 0.2500 0.2500 0.0000; 0.2500 0.7500 0.5000; 0.2500 0.7500 0.0000; 0.7500 0.2500 0.5000; 0.7500 0.7500 0.5000; 0.5000 0.5000 0.1581; 0.5000 0.5000 0.8419; 0.7500 0.7500 0.0000; 0.7500 0.2500 0.0000"}}, "run_times": ["a search with the learned potential PET-MAD, 3 runs (16 to 28 atoms): 47 to 157 s each on 16 vCPUs (AMD EPYC).", "PBEsol permittivity and Born charges by perturbation theory in Quantum ESPRESSO (28 atoms): 1,833 s on 16 vCPUs (AMD EPYC).", "PBEsol forces on displaced atoms in Quantum ESPRESSO, 3 runs (28 atoms): 455 to 822 s each on 16 vCPUs (AMD EPYC, Intel Xeon)."]}